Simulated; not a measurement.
{"fragment": "AlCp", "formula": "AlC5H5", "abbreviations": {"Cp": "cyclopentadienyl, C5H5"}, "face": "RuAl(110)", "about": "Part of a network of reactions for the thermal atomic layer deposition of RuAl on itself. The slab was cut from the crystal at rev-vdW-DF2's lattice (a = 2.993 Å), and is 6.3 Å thick, with its lowest 50% of atoms held and Al and Ru outermost. In rev-vdW-DF2 its surface energy is 42% above that of the lowest face that was tried, (100), at chemical potentials midway between those of the film's equilibria with its two neighbouring solids. In rev-vdW-DF2's tests of this slab with Cl, CO and an adatom, a finer k-mesh than the energies' moved an energy of adsorption by up to 0.007 eV (0.4%), a wider cell (where the site was the same) by 0.01 eV (0.6%), and more held layers by 0.05 eV (2.7%), where the percentages are of those energies' mean size. The clean slab has no moment in rev-vdW-DF2, but r²SCAN+rVV10 has a magnetic state that is 1 meV an atom lower, which isn't used.", "method": "Plane-wave PAW DFT. rev-vdW-DF2 made the structures and vibrations, from starts that learned potentials proposed, and r²SCAN+rVV10, optB88-vdW and RPBE are single points on those structures. optB88-vdW is close kin to rev-vdW-DF2, so their agreement shows little, and RPBE has no dispersion, so it binds large fragments too weakly. A star marks what is adsorbed. Each fragment is alone in its cell on a clean face, where a film that grows is crowded and rough. Energies are electronic, with no zero-point energy unless they say so. The slab is Al32Ru32, with its lowest 32 atoms held, in a cell of 1.01 nm² by 25 Å, with a dipole correction. Its k-mesh is 2×2 shifted for structures and 3×3 for energies, which are extrapolated from a Gaussian smearing of 0.2 eV. Each energy had a search for lower electronic states. rev-vdW-DF2's also tested for a magnet, and the other methods have spin only where it found one. Free molecules and solids were relaxed in rev-vdW-DF2 too, in cells and meshes of their own, and each method has one cutoff for them and the slab. Atoms count as bonded within 1.22 times the sum of their covalent radii plus 0.1 Å, and hollows of different stacking aren't told apart. Wavenumbers are with the slab held still, so by the reduced mass the stretch of a bond to one of its atoms is too low, by up to about half where that atom is much the lighter.", "search": "The learned potential PET-MAD relaxed 112 starts, which were made by docking it at random sites. It then tried 96 changes to the lowest. Another learned potential relaxed 144 more starts. DFT relaxed 5 of the proposed structures.", "known_errors": ["Against 9 binding energies of H, O and small molecules on Ru, Rh and Ir, derived from measurements, the mean absolute error was 0.33 eV (29% of the mean size) in rev-vdW-DF2, 0.49 (43%) in r²SCAN+rVV10, 0.33 (29%) in optB88-vdW and 0.29 (25%) in RPBE. In rev-vdW-DF2, all of them were too strong. RPBE's error is mostly that of NH₃ and two alkanes, which it binds too weakly or not at all. In rev-vdW-DF2, 7 differences between them of over 0.2 eV (0.61 on average) were 25% off, and 100% had the right sign. So rev-vdW-DF2 missed our pass mark (0.2 eV and 25%, with differences under 50% off and 85% right in sign). Trends between faces are barely tested. No measured case had a halogen, a precursor or a large ligand, or was on Mo or a compound.", "In all 26 whole reactions that were checked against tabulated enthalpies (of metal halides, carbonyls and RuO₄), all four methods put the way from the gaseous precursor to the film too far uphill, by a mean 1.6 to 1.9 eV a molecule (47% to 57% of the mean size). Their spread doesn't show this error, and how it's shared among the steps is unknown.", "A random 75 early fragments were searched again, about three times as hard and from another seed. In rev-vdW-DF2 that found a state over 0.1 eV lower (3% of a mean formation energy) in 6 of them, by at most 0.8 eV. The larger ones among them had had about 50 to 65 starts on PET-MAD, where later ones have 112."], "adsorption_energy_eV": {"reaction": "AlCp(g) → Al(Cp)*", "rev-vdW-DF2": -2.99, "r²SCAN+rVV10": -3.33, "optB88-vdW": -2.81, "RPBE": -1.53, "range": "1.80 eV, 68% of their mean size (0.52 eV without RPBE)", "signs": "agree"}, "formation_energy_eV": {"reaction": "Al(solid) + 5 CH4(g) → Al(Cp)* + 7.5 H2(g)", "rev-vdW-DF2": 3.73, "r²SCAN+rVV10": 4.42, "optB88-vdW": 3.77, "RPBE": 5.69, "range": "1.96 eV, 45% of their mean size (0.69 eV without RPBE)", "signs": "agree"}, "desorption": {"about": "Whole, by detailed balance with an ideal gas, assuming that every collision sticks with no barrier, on 15 sites a nm². It may react sooner. The adsorbate's atoms vibrate harmonically on a rigid slab, with imaginary modes and those under 50 cm⁻¹ raised to that, which understates the entropy of what is loosely bound.", "°C": [200, 300, 400], "rev-vdW-DF2_zero_point_change_on_adsorbing_eV": -0.02, "free_energy_of_adsorption_at_10_Pa_eV": {"rev-vdW-DF2": [-1.66, -1.38, -1.1], "r²SCAN+rVV10": [-1.99, -1.71, -1.44], "optB88-vdW": [-1.48, -1.2, -0.92], "RPBE": [-0.2, 0.08, 0.36]}, "log10_rate_constant_per_s": {"rev-vdW-DF2": [-13.7, -8.2, -4.4], "r²SCAN+rVV10": [-17.3, -11.2, -6.9], "optB88-vdW": [-11.8, -6.7, -3.1], "RPBE": [1.8, 4.6, 6.5], "range": [19.1, 15.8, 13.4], "range_without_RPBE": [5.5, 4.5, 3.8]}}, "in_rev-vdW-DF2": {"bonded": "Al to 2 Al and 2 Ru; C to 1 Ru (×4)", "bonds_to_the_slab_Å": {"Al1–Ru(s)": [2.46, 2.46], "Al1–Al(s)": [2.57, 3.16], "C4–Ru(s)": [2.34], "C6–Ru(s)": [2.23], "C8–Ru(s)": [2.23], "C10–Ru(s)": [2.34]}, "own_bonds_Å": {"Al1–C2": 2.08, "C2–C4": 1.53, "C4–C6": 1.43, "C6–C8": 1.48, "C2–C10": 1.53, "C8–C10": 1.43}, "bader_charge_e": 0.44, "bader_charges_e": {"Al1": 1.44, "C2": -0.59, "C4": -0.14, "C6": -0.14, "C8": -0.14, "C10": -0.14}, "work_function_eV": {"clean": 4.91, "with_it": 4.2}, "d_band_centre_of_the_bonded_atoms_when_clean_eV": -0.83, "largest_move_of_a_slab_atom_Å": 0.18, "wavenumbers_cm-1": "121 128 156 196 209 288 299 311 376 548 551 721 726 767 773 836 882 898 941 956 962 1028 1038 1133 1215 1289 1305 1352 2839 3059 3068 3083 3086", "poses_and_their_eV_above_it_on_the_structures_mesh": [["Al to 2 Al and 2 Ru", 0.0], ["Al to 2 Al and 2 Ru; C to 1 Ru (×4)", 0.0], ["Al to 2 Al and 2 Ru; C to 1 Ru; C to 2 Ru; H to 1 Ru", 0.24]], "structure_Å": "Al1 0.00 0.00 1.80; C2 1.57 -1.11 2.61; H3 1.43 -1.01 3.71; C4 2.99 -0.65 2.29; H5 3.35 0.29 2.71; C6 3.83 -1.80 2.21; H7 4.85 -1.83 2.61; C8 2.98 -3.01 2.21; H9 3.34 -3.96 2.61; C10 1.61 -2.60 2.29; H11 0.85 -3.25 2.71; Al(s) -2.13 1.51 0.02; Al(s) 1.34 -0.95 -0.17; Ru(s) 0.47 1.60 -0.01; Ru(s) -1.35 -0.98 -0.01; Ru(s) 3.89 -0.94 0.15; Ru(s) 2.18 -3.36 0.15"}, "notes_on_the_results": {"doubts": ["It has a ring that lies on the slab, and holds its Al by only one carbon, so it's well on the way to splitting."]}, "run_times": ["a search for a fragment's poses with the learned potential PET-MAD (75 atoms): 365 s on 16 vCPUs (Intel Xeon).", "relaxations with a learned potential, and not DFT (75 atoms): 20 s on one shared H100.", "rev-vdW-DF2 relaxation of a slab, 6 runs (64 to 75 atoms): 22 to 268 s each on 16 vCPUs (AMD EPYC, Intel Xeon).", "rev-vdW-DF2 single point on a slab, with a search for lower electronic states, 4 runs (64 to 75 atoms): 15 to 615 s each on 16 vCPUs (AMD EPYC, Intel Xeon).", "r²SCAN+rVV10 single point on a slab, with a search for lower electronic states, 2 runs (64 to 75 atoms): 202 to 204 s each on 16 vCPUs (Intel Xeon).", "optB88-vdW single point on a slab, with a search for lower electronic states, 2 runs (64 to 75 atoms): 29 to 74 s each on 16 vCPUs (AMD EPYC, Intel Xeon).", "RPBE single point on a slab, with a search for lower electronic states, 2 runs (64 to 75 atoms): 24 to 56 s each on 16 vCPUs (AMD EPYC, Intel Xeon).", "rev-vdW-DF2 force constants of an adsorbate by finite differences in the DFT code, 2 runs (75 atoms): 645 to 899 s each on 16 vCPUs (Intel Xeon)."]}